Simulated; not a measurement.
{"what": "The least recoil energy that knocks MoBr off a surface, as in sputtering and in the ion step of plasma atomic layer etching", "surface": "bare Mo(110), then modified (added Br: 1 in the cell, or 1.2 per nm²)", "kick": "It's given to the group MoBr, led by its Mo, with ligands that it shared with its neighbours, along the outward normal. All its atoms get the same velocity, whereas a real collision usually hits one. Of a recoil of the Mo alone, only 55% would be the motion of the group as a whole, so its threshold could be quite different.", "series": "Other records change the material, its ending, the modifier, its coverage, the kicked atoms or the angle.", "method": "Born–Oppenheimer molecular dynamics in plane-wave PAW DFT, with r²SCAN in VASP, a cutoff of 400 eV and no dipole correction. It has a shifted 2×2 mesh, Gaussian smearing of 0.2 eV, whose free energy it follows, and the PAW files Br and Mo.", "search": "The kicked atoms are given one common velocity, and the rest start still, at 0 K. Velocity Verlet moves them on VASP's forces, with no thermostat and a time step that keeps each move under about 0.1 Å. As bonds stretch, the electrons are solved again from spin-polarised starts, and a lower state is taken. A trial near the threshold then goes back to about where that state became the lower. The energy that it still gains is added to the outward motion of the kicked atoms and their ligands. A trial ends once the leading atom has turned back, or has come clear, with whatever it carries, by 2.5 Å more than the covalent radii's sum and at least 4 Å, or by 0.8 Å less once it's over the whole slab and pulled by under 0.2 eV/Å. One that does neither in 1.6 ps or 700 steps, or that nears the slab's next image, counts as not leaving. One that is clear counts as leaving if it has energy to spare. That is its kinetic energy along the normal, less the binding that remains and the numerical drift of the total energy, of which a hot molecule, or one with atoms that weren't kicked, is charged only its rise's share. The binding comes from the slab and the fragment calculated apart, each neutral and as it stands. Kicks are tried until one that takes it off and one that doesn't lie within 6%. That assumes that a stronger kick never does less, which can fail where the atom runs into others or can take them with it. Where that seemed likely, a weaker kick was tried too.", "limits": "This is one site and one direction, and counts only the first flight. What leaves is taken to be neutral, and the electrons stay in their lowest state that was found. Their total spin is free to change, which a real flight may be too quick for, and would then cost more. There are no vibrations, which would spread the threshold, and no spin–orbit coupling, which would lower it for a heavy open-shell atom. It isn't the ion energy at which sputtering begins, since an ion passes on only part of its energy, and that has to be turned outwards.", "check_against_measurements": "Three thresholds in r²SCAN were checked against electron-beam damage. A threshold's largest part is the energy to free an atom, which was checked by 24 elements' cohesive energies, without zero-point or spin–orbit terms. In r²SCAN those are a mean of 0.36 eV (6%) off, and the differences between elements 0.51 eV (25%), of which 94% have the right sign. The three thresholds meet the marks that were set beforehand, but those differences miss theirs, of 20%, so a comparison between elemental solids is rough. Mo's own cohesive energy is 5.70 eV, 16.5% under the measured one (Kittel, 2005). Its bonds to other elements weren't checked.", "slab": "Mo₆₀Br, over 84 Å². The slab was cut from the bulk crystal, with 5 atomic layers. The lowest 2 are held at the bulk's places. The modified layer is the lowest, in r²SCAN+rVV10 in our DFT code, of those that learned potentials proposed after 6,235 trial structures. A plasma leaves a layer that is less ordered, and often thicker. Its lattice is r²SCAN+rVV10's, from our DFT code. Its free atoms were relaxed in r²SCAN in VASP, to a largest force of 0.04 eV/Å.", "threshold_in_r²SCAN": {"eV": 9.22, "between_eV": [8.973, 9.467], "found": "as the middle of those two kicks, to within 2.7%", "the_Mo_leaves_just_above_it_as": "MoBr", "ratio_to_the_frozen_removal_energy": 1.11}, "the_kicked_atoms": {"about": "In r²SCAN, before the kick. Bonds are judged by distance, up to 1.25 times the covalent radii's sum, but none is counted between a compound's cations, and only one for an H on a non-metal. Bader's charges scatter by about 0.1 e between like atoms.", "kicked_mass_Da": 175.9, "depth_of_the_Mo_under_the_highest_atom_Å": 2.09, "bonds_to_the_rest_Å": {"Mo–Mo": [2.65, 2.66, 2.66, 2.66, 2.81, 2.82, 3.05, 3.14, 3.15, 3.15], "Br–Mo": [2.72, 2.72]}, "bonds_within_the_group_Å": {"Mo–Br": [2.66]}, "Bader_charges_e": {"the_kicked_Mo": 0.1, "the_whole_group": -0.43, "mean_of_the_atoms_that_hold_it": {"Mo": 0.02}}}, "frozen_removal_energy": {"about": "The energy to take the kicked atoms far away with every atom frozen, theirs and the slab's, as single points on the r²SCAN structure. The slab and the free atoms are each neutral, and each the lowest that a few starting spins led to. The other methods start from r²SCAN's electronic states, and only rVV10 has long-range dispersion. Nothing relaxes, so it's more than a desorption energy.", "eV": {"r²SCAN": 8.3, "r²SCAN+rVV10": 8.86, "PBEsol": 9.89, "RPBE": 7.53}, "the_methods": "agree that it costs energy", "spread_eV": 2.37, "spread_%_of_r²SCAN's": 28.5, "moments_in_r²SCAN_μB": {"free MoBr": 5, "the slab that is left": 0.0}}, "trials_in_r²SCAN": [{"kick_eV": 8.973, "outcome": "the Mo turned back", "after_fs": 524, "steps_calculated": 105, "highest_rise_of_the_group's_centre_Å": 3.91, "gained_by_changes_of_spin_state_eV": 0.04, "drift_of_the_total_energy_%_of_the_kick": -0.3}, {"kick_eV": 9.467, "outcome": "MoBr leaves", "after_fs": 334, "steps_calculated": 77, "highest_rise_of_the_group's_centre_Å": 4.58, "kinetic_energy_along_the_normal_eV": 0.19, "binding_that_remains_eV": 0.16, "spare_eV": 0.04, "gained_by_changes_of_spin_state_eV": 0.02, "drift_of_the_total_energy_%_of_the_kick": -0.2}, {"kick_eV": 9.988, "outcome": "MoBr leaves", "after_fs": 283, "steps_calculated": 69, "highest_rise_of_the_group's_centre_Å": 4.77, "kinetic_energy_along_the_normal_eV": 0.64, "binding_that_remains_eV": 0.12, "spare_eV": 0.53, "gained_by_changes_of_spin_state_eV": 0.04, "drift_of_the_total_energy_%_of_the_kick": -0.2}, {"kick_eV": 11.92, "outcome": "MoBr leaves", "after_fs": 211, "steps_calculated": 67, "highest_rise_of_the_group's_centre_Å": 5.04, "kinetic_energy_along_the_normal_eV": 2.68, "binding_that_remains_eV": 0.1, "spare_eV": 2.6, "gained_by_changes_of_spin_state_eV": 0.02, "drift_of_the_total_energy_%_of_the_kick": -0.2}], "the_slowest_flight_that_left": {"about": "In r²SCAN, after the kick of 9.467 eV. The rise, the kinetic energy and the pull are along the normal, for the centre of mass of the kicked atoms with any ligands that hung on them, less any that have broken away. Their moment is that within the PAW spheres, which hold only part of it.", "columns": ["fs", "rise_Å", "kinetic_energy_eV", "the_cell's_potential_energy_eV", "pull_back_eV_per_Å", "moment_μB"], "rows": [[16.59, 0.52, 8.42, 1.03, 3.03, 0.0], [34.85, 1.05, 6.8, 2.54, 3.11, 1.25], [54.97, 1.56, 5.19, 3.93, 2.82, 2.49], [77.32, 2.06, 3.99, 4.93, 2.31, 3.22], [101.84, 2.54, 2.91, 5.89, 2.22, 3.47], [132.19, 3.03, 1.88, 6.79, 1.95, 3.69], [172.03, 3.52, 1.02, 7.53, 1.5, 3.91], [232.03, 4.03, 0.42, 7.82, 0.77, 4.03], [316.03, 4.5, 0.21, 8.13, 0.26, 4.06]], "hardest_pull_eV_per_Å": 3.21, "at_a_rise_of_Å": 1.31, "as_MoBr_comes_clear": {"angle_from_the_normal_deg": 22, "kinetic_energy_of_its_sideways_motion_eV": 0.03, "kinetic_energy_of_its_rotation_and_vibration_eV": 0.55, "kinetic_energy_of_the_slab_eV": 0.55, "largest_move_of_an_atom_of_the_slab_Å": 0.19}}, "tests_of_the_method": {"The frozen removal energy in r²SCAN on a shifted 4×4 mesh": {"eV": 8.32, "difference_eV": 0.02, "difference_%": 0.3}}, "structure": {"about": "In Å, with atoms counted from 0.", "cell": [[10.428, 0.0, 0.0], [-3.792, 8.044, 0.0], [0.0, 0.0, 24.9]], "symbols": ["Mo", "Mo", "Mo", "Mo", "Mo", "Mo", "Mo", "Mo", "Mo", "Mo", "Mo", "Mo", "Mo", "Mo", "Mo", "Mo", "Mo", "Mo", "Mo", "Mo", "Mo", "Mo", "Mo", "Mo", "Mo", "Mo", "Mo", "Mo", "Mo", "Mo", "Mo", "Mo", "Mo", "Mo", "Mo", "Mo", "Mo", "Mo", "Mo", "Mo", "Mo", "Mo", "Mo", "Mo", "Mo", "Mo", "Mo", "Mo", "Mo", "Mo", "Mo", "Mo", "Mo", "Mo", "Mo", "Mo", "Mo", "Mo", "Mo", "Mo", "Br"], "positions": [[-0.474, 4.692, 2.0], [0.0, 7.373, 2.0], [1.422, 0.67, 2.0], [1.896, 3.352, 2.0], [2.37, 6.033, 2.0], [4.266, 2.011, 2.0], [4.74, 4.692, 2.0], [5.214, 7.373, 2.0], [6.636, 0.67, 2.0], [7.11, 3.352, 2.0], [-2.844, 6.033, 2.0], [-0.948, 2.011, 2.0], [0.948, 5.362, 4.223], [5.214, 0.0, 4.223], [2.844, 1.341, 4.223], [3.318, 4.022, 4.223], [3.792, 6.703, 4.223], [5.688, 2.681, 4.223], [6.162, 5.362, 4.223], [0.0, 0.0, 4.223], [8.058, 1.341, 4.223], [-1.896, 4.022, 4.223], [-1.422, 6.703, 4.223], [0.474, 2.681, 4.223], [2.372, 6.033, 6.45], [6.634, 0.673, 6.445], [4.266, 2.011, 6.454], [4.743, 4.688, 6.449], [5.213, 7.372, 6.449], [7.109, 3.351, 6.454], [-2.845, 6.033, 6.446], [1.422, 0.674, 6.447], [-0.948, 2.01, 6.442], [-0.475, 4.694, 6.446], [0.001, 7.374, 6.442], [1.895, 3.354, 6.442], [3.793, 6.701, 8.679], [8.062, 1.345, 8.692], [5.686, 2.683, 8.704], [6.167, 5.356, 8.703], [-0.005, 0.003, 8.68], [-1.874, 4.02, 8.669], [-1.424, 6.703, 8.686], [2.829, 1.324, 8.669], [0.476, 2.685, 8.683], [0.95, 5.367, 8.678], [5.207, 0.002, 8.692], [3.321, 4.016, 8.707], [5.218, 7.371, 10.808], [-0.963, 2.019, 10.806], [7.129, 3.317, 10.827], [-2.84, 6.043, 10.778], [1.429, 0.682, 10.783], [-0.486, 4.693, 10.781], [0.004, 7.382, 10.805], [4.28, 1.981, 10.822], [1.891, 3.353, 10.783], [2.372, 6.026, 10.811], [6.664, 0.605, 10.799], [4.707, 4.758, 10.844], [5.411, 3.276, 12.934]], "held_atoms": [0, 1, 2, 3, 4, 5, 6, 7, 8, 9, 10, 11, 12, 13, 14, 15, 16, 17, 18, 19, 20, 21, 22, 23], "kicked_atoms": [59, 60], "direction_of_the_kick": [0, 0, 1], "moves_of_over_0.2_Å_by_the_end_of_the_trial_at_9.467_eV": {"Mo 59": [0.88, -1.87, 4.96], "Br 60": [-0.82, 1.69, 4.13]}}, "run_times": ["r²SCAN relaxation in VASP (61 atoms): 670 s on 32 vCPUs (AMD EPYC).", "single point in VASP (r²SCAN), 7 runs (59 to 61 atoms): 258 to 973 s each on 32 vCPUs (AMD EPYC).", "single points of a free atom or molecule in VASP, in several spin states (r²SCAN), 4 runs (2 atoms): 245 to 404 s each on 16 vCPUs (AMD EPYC, Intel Xeon).", "a leg of a r²SCAN trajectory in VASP, 13 runs (61 atoms): 2,162 to 9,820 s each on 32 vCPUs (AMD EPYC, Intel Xeon).", "single points in VASP (r²SCAN, r²SCAN+rVV10, PBEsol, RPBE), 2 runs (59 to 61 atoms): 408 to 422 s each on 32 vCPUs (AMD EPYC, Intel Xeon).", "single points of a free atom or molecule in VASP, in several spin states (r²SCAN, r²SCAN+rVV10, PBEsol, RPBE) (2 atoms): 358 s on 16 vCPUs (Intel Xeon).", "r²SCAN single point in VASP, with Bader's charges by critic2 (61 atoms): 456 s on 32 vCPUs (AMD EPYC)."]}